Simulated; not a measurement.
{"formula": "Ga7AlSb8", "space_group": "F-43m", "property": "point defect", "of": {"defect": "O on Sb's site", "site": ["Sb", "16e", 0.3746, 0.3746, 0.3746]}, "method": {"name": "HSE06 supercell at one k-point, with the atoms relaxed from where r²SCAN+rVV10 left them after a search in PBEsol, and corrected for its size, with r²SCAN+rVV10's changes of energy in a larger supercell of 128 atoms", "program": "VASP 6.6.1, with our DFT code for the band gap and the permittivities, and pydefect 0.10.1 for the correction", "known_error": "Twenty donors' levels were 0.13 eV from measured ones on average, but the eight deeper than 0.1 eV were 0.3 off and the worst 1.2; those tests had no larger supercell and no relaxation in the hybrid."}, "notes": ["Only the nearest neighbours are listed, so longer bonds may be left out. An element's sites are numbered in the order in which the structure lists them.", "The remaining notes are on the crystal's structure and ground state.", "Without spin–orbit coupling, a narrow gap in r²SCAN+rVV10 of a compound of Sb, Te, Hg or Tl can be too wide as well as too narrow.", "With spin–orbit coupling a gap in r²SCAN+rVV10 is usually too narrow, so it needn't be nearer the real one than the gap without."], "structure": {"cell": {"a": 12.222}, "sites": [["Ga", "4a", 0, 0, 0], ["Ga", "24g", 0.0002, 0.25, 0.25], ["Al", "4b", 0.5, 0.5, 0.5], ["Sb", "16e", 0.3746, 0.3746, 0.3746], ["Sb", "16e", 0.875, 0.875, 0.875]], "relaxed_in": "r²SCAN+rVV10", "starting_structure": "an ordered model of a disordered alloy, made by putting other elements into a structure from the Materials Project or the Crystallography Open Database and relaxing it with the learned potential PET-OMat"}, "values": {"host_band_gap_eV": 0.93, "stable_charges": [1, -1], "transition_levels": [{"charges": "+1/-1", "above_valence_band_eV": 0.4, "below_conduction_band_eV": 0.52}]}, "ground_state": {"method": "r²SCAN+rVV10", "program": "our DFT code", "energy_above_hull_meV_per_atom": 1, "magnetic_order": "none"}, "notes_on_the_results": {"notes": ["Charges from +1 to −1 were calculated, in a supercell of 64 atoms whose images lie 12.2 Å apart. There, at one mean-value k-point, away from Γ, VASP relaxed 24 defect structures with PBEsol, and then, with r²SCAN+rVV10, the best at each charge that the defect held. A relaxation stops, often at its first step in the second functional, once it is predicted to gain under 4 meV more in the first or 8 meV in the second, and that gain is counted. One that runs out of steps may have up to 50 meV left. The size correction (after Kumagai and Oba) uses a static permittivity of 15.6. Each of two sites of Sb had its own search through the charges. The numbers here are for the site Sb1, on which the defect costs least in r²SCAN+rVV10, to within 0.05 eV, at a charge of −1.", "VASP then relaxed the perfect cell and three of the defect's structures in HSE06, on the same lattice but without dispersion forces. The perfect cell's atoms hardly moved. The valence-band top is the perfect cell's highest level, moved by r²SCAN's step from its k-point to the true top, and the gap of 0.9 eV is HSE06's by our DFT code. These values leave out spin–orbit coupling, which narrows the ground state's gap by 0.21 eV.", "With r²SCAN+rVV10, VASP also relaxed the states that are stable or nearly so in a larger supercell, of 128 atoms whose images lie 17.3 Å apart, and corrected them likewise. That changed their energies by +0.08 eV at +1, +0.04 eV at 0 and −0.06 eV at −1. HSE06 wasn't run in that cell, and its energies at those charges are given the same changes.", "As the Fermi level rises through the gap, the defect's charge goes from +1 to −1. (+1/−1) lies 0.40 eV above the valence-band top and 0.52 eV below the conduction-band bottom. It takes more than one electron at once (negative U), and there the charge 0 lies 0.16 eV higher.", "Counting from the valence-band top, the study from r²SCAN+rVV10's energies, in the same gap, has (+1/−1) at 0.23 eV.", "At a charge of +1, it has 1 Al at 1.83 Å and 2 Ga at 2.08 Å, where Sb had 3 Ga at 2.64 Å and 1 Al at 2.65 Å (of which 1 Ga is now 3.91 Å away), and lies 0.7 Å off the site. At a charge of −1, it has 1 Al at 1.74 Å and 2 Ga at 1.88 to 2.82 Å, where Sb had 3 Ga at 2.64 Å and 1 Al at 2.65 Å (of which 1 Ga is now 3.11 Å away), and lies 1.0 Å off the site, and one Ga atom has moved 0.8 Å towards the defect's site.", "The defect's own relaxation in HSE06 gained 0.01 eV at +1, 0.01 eV at 0 and 0.05 eV at −1.", "The following capture's numbers are only for information, and aren't settled, since one of its two states isn't counted as stable. At a charge of 0 the defect can capture a hole from the valence-band top, which frees 0.56 eV. The atoms then move, by 5.0 amu^½ Å in mass-weighted distance, and give 0.32 eV to phonons, so the emission peaks at 0.24 eV. By the forces that set off that motion, the phonons' mean energy is 17 meV, and so the Huang–Rhys factor is 19. That makes the band 0.17 eV wide at half its height in the cold, and 0.31 eV at 300 K. The two states' parabolas cross 0.04 eV up, which is the classical barrier to capture without light. Any error in HSE06's gap passes into these energies. This capture is at the level (+1/0), 0.56 eV above the valence-band top and 0.37 eV below the conduction-band bottom. That isn't among the levels above, since the state at a charge of 0 misses being stable by 0.16 eV where it comes nearest. In that state, with one unpaired electron and 36% of the atoms' spin on one Ga, it has 1 Al at 1.83 Å and 2 Ga at 2.06 to 2.09 Å, where Sb had 3 Ga at 2.64 Å and 1 Al at 2.65 Å (of which 1 Ga is now 3.37 Å away), and lies 0.7 Å off the site.", "The levels on the other site are only for information, and are from r²SCAN+rVV10's energies in the first supercell, counted from HSE06's valence-band top. On Sb2 it costs 0.90 eV more in mid-gap, and has (+1/0) at 0.37 eV; (0/−1) at 0.51 eV."]}, "run_times": {"this_property": ["Our DFT code, r²SCAN single point, 2 runs (16 atoms): 11 s (3×3×3 k-mesh) and 19 s (5×5×5 k-mesh) on 4 vCPUs (AMD EPYC).", "Our DFT code, r²SCAN single point with band energies (16 atoms, 4×4×4 k-mesh, bands at 32 k-points): 13 s on 16 vCPUs (AMD EPYC).", "Our DFT code, r²SCAN single point with band energies, 3 runs (16 atoms, 4×4×4 k-mesh): from 15 s (bands at 4 k-points) to 25 s (bands at 11 k-points) on 4 vCPUs (AMD EPYC), summing to 61 s.", "Our DFT code, HSE06 single point with band energies (16 atoms, 4×4×4 k-mesh, bands at 1 k-point): 1.8 min on 16 vCPUs (AMD EPYC).", "Our DFT code, r²SCAN DFPT Γ-point phonons, permittivity and Born charges with their ground state (16 atoms, 5×5×5 k-mesh, further k-points of its own for the field's response): 2.7 min on 16 vCPUs (AMD EPYC).", "pydefect, finite-size charge corrections, 26 runs: 2 to 4 s each on 4 vCPUs, summing to 76 s.", "Its runs, timed or not, include those on the perfect crystal, and the semilocal search for the defect's structures."]}}